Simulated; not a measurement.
{"formula": "Cs3Tl2I2Br5", "space_group": "I4/mmm", "property": "band gap", "method": {"name": "HSE06, without phonons or spin–orbit coupling, but for the values that name the coupling", "program": "dft", "known_error": "In our tests HSE06 closed several narrow gaps, of up to 0.3 eV, and an optical one of 0.75 eV. A zero can also be false where the real crystal has a lower symmetry."}, "notes": ["The calculation keeps the crystal's symmetry, so it could miss a gap that needs orbitals or charges to order, or atoms to pair."], "caution": "The crystal's structure or ground state is in some doubt; see the notes after the results.", "structure": {"cell": {"a": 5.738, "c": 30.126}, "sites": [["Cs", "2a", 0, 0, 0], ["Cs", "4e", 0, 0, 0.1736], ["Tl", "4e", 0, 0, 0.4031], ["I", "4e", 0, 0, 0.3004], ["Br", "2b", 0, 0, 0.5], ["Br", "8g", 0, 0.5, 0.092]], "relaxed_in": "r²SCAN+rVV10", "starting_structure": "a calculated one from the Alexandria database"}, "values": {"band_gap_eV": 0.0, "band_gap_with_spin_orbit_eV": 0.0}, "ground_state": {"method": "r²SCAN+rVV10", "program": "dft", "energy_above_hull_meV_per_atom": 27, "band_gap_eV": 0.0, "band_gap_with_spin_orbit_eV": 0.0, "magnetic_order": "none"}, "notes_on_the_results": {"notes": ["When HSE06 is made self-consistent with spin–orbit coupling, there is still no gap.", "The remaining notes are on the crystal's structure and ground state.", "In our runs, under 1% of the halogen-rich crystals that began from a measured structure were metals without moments. So the real crystal may distort, split its valences or take moments, and have a gap, though HSE06 seldom opened one in such a metal's own structure."]}, "run_times": {"this_property": ["HSE06 single point with band energies (12 atoms, 49 k-points, bands at 4 k-points): 47 s on 16 vCPUs (Intel Xeon).", "r²SCAN+SOC single point with band energies (12 atoms, 64 k-points, with a search for the band edges over many further k-points): 60 s on 16 vCPUs (Intel Xeon).", "HSE06+SOC single point with band energies (12 atoms, 49 k-points, bands at 3 k-points): 7.4 min on 16 vCPUs (Intel Xeon).", "r²SCAN single point, 2 runs (12 atoms): 10 s (25 k-points) and 40 s (243 k-points) on 4 vCPUs (Intel Xeon).", "r²SCAN single point with band energies (12 atoms, 100 k-points, bands at 60 k-points): 19 s on 16 vCPUs (Intel Xeon).", "Together these used 2.6 vCPU-hours."]}}